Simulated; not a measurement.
{"material": "amorphous As₄₉Te₃₀Se₂₁", "family": "selector and phase-change alloys", "design": {"base": "As", "second": "Te", "second_percent": 30, "third": "Se", "third_percent": 21, "fourth": null, "fourth_percent": 0}, "nominal_atomic_percent": {"As": 49.0, "Se": 21.0, "Te": 30.0}, "method": "One cell of this glass, which learned potentials quenched from the melt and DFT then relaxed. One cell's values scatter about the glass's. The melts were cooled under a load, which was chosen to bring six trial glasses near their measured densities. So fast a quench leaves more disorder than a real glass has, and the composition may really crystallise or unmix. VASP then calculated the cells in r²SCAN+rVV10 at one k-point, without spin. A cell counts as relaxed if no force is over 0.15 eV/Å. A learned potential proposes how the ions follow a strain or a field, and directions in which it slides are pinned. That can leave one cell's modulus a fifth too high. The moduli are Voigt's averages, an upper bound. Neighbours are counted within 0.4 Å of the sum of their covalent radii but not across four-membered rings, and their means are over the atoms. The mean bond length averages each kind of bond's median. The formation energy is from the elements' crystals and molecules, whose runs had their own cutoff and k-meshes, with no correction. The electrons' responses are plain r²SCAN's. The spectrum is of independent electrons on a finer mesh, with the empty bands raised by HSE06's shift. Tauc's line is fitted where α is 100,000 to 400,000 per cm. The index is at 1550 nm, from that spectrum alone. The index leaves out the defects' absorption, below the Tauc gap or under 0.25 eV in r²SCAN. A nearly gapless cell's index can be a fifth from the others'.", "check_against_measurements": {"summary": "Against measurements on chalcogenide films and glasses, this method's mean error, and its root-mean-square error in a change, were: density 3% low and 4% (32 cases, and 1 with no value); Young's modulus 14% low and 20% (32 cases); index 7% high and 11% (18 cases); dielectric constant κ 4% high and 24% (8 cases, and 2 with no value); Tauc gap 22% low and 29% (27 cases). Over amorphous materials of all sorts, they were 1% high and 2% for 50 bond lengths, and 1% high and 13% for 53 coordination numbers. Between like materials the Tauc gap did no better than predicting no change. There were too few cases to judge dielectric constant κ. No formation energy or thermal conductivity was compared.", "properties": {"density": {"bar": "met", "least_change_taken_as_resolved": "10%"}, "Young's modulus": {"bar": "missed, with an error in a change of 20%, against a bar of 13% and 44% for predicting no change", "least_change_taken_as_resolved": "22%"}, "refractive index": {"bar": "missed, with an error in a change of 11%, against a bar of 3.5% and 22% for predicting no change", "least_change_taken_as_resolved": "13%"}, "mean bond length": {"bar": "missed, with an error in a change of 2.7% among films, against a bar of 2% and 22% for predicting no change", "least_change_taken_as_resolved": "4%"}, "mean coordination number": {"bar": "missed, with an error in a change of 13% (15% among films), against a bar of 10% and 69% for predicting no change", "least_change_taken_as_resolved": "17%"}}, "failed": {"Tauc gap, between like materials": "an error in a change of 29%, against a bar of 9% and 24% for predicting no change"}}, "atoms_in_the_cell": {"As": 50, "Se": 21, "Te": 30}, "density_g_per_cm3": 5.074, "youngs_modulus_gpa": 24.175, "mean_coordination": 2.515, "mean_bond_length_angstrom": 2.55, "formation_energy_ev_per_atom": 0.064, "refractive_index": 3.847, "tauc_gap_ev": 0.835, "bulk_modulus_gpa": 18.208, "shear_modulus_gpa": 9.453, "hse06_gap_between_levels_at_gamma_ev": 0.416, "failures": ["It gave no response to a field. Its Born charges missed their sum rule by over 0.1 e an atom, as a stalled run's can, and it is left out."], "structure_from_the_learned_potential": {"cubic_cell_side_angstrom": 14.444, "positions_angstrom": {"As": [[0.596, 9.769, 9.564], [7.037, 5.755, 8.936], [12.194, 7.184, 5.402], [11.291, 9.372, 4.711], [0.919, 7.724, 4.119], [7.144, 9.556, 9.388], [11.537, 2.038, 5.415], [5.943, 0.045, 0.545], [9.658, 4.619, 12.766], [9.041, 8.589, 4.123], [6.084, 9.819, 11.678], [14.365, 4.339, 11.579], [8.771, 2.775, 14.168], [8.146, 10.897, 4.178], [9.112, 4.565, 6.299], [3.321, 4.827, 5.858], [13.285, 6.54, 11.129], [0.396, 10.119, 12.013], [12.32, 3.908, 0.915], [0.635, 13.203, 13.566], [13.746, 3.623, 4.276], [6.641, 3.997, 0.268], [7.208, 11.393, 1.929], [9.04, 13.369, 5.851], [3.52, 3.496, 12.859], [2.76, 13.746, 6.105], [14.312, 1.456, 11.416], [12.028, 1.461, 12.556], [8.435, 8.405, 6.553], [9.002, 13.902, 12.451], [4.725, 2.126, 9.896], [12.553, 11.082, 12.124], [7.247, 6.224, 6.468], [5.715, 4.21, 12.038], [3.688, 13.664, 1.162], [7.296, 13.822, 2.513], [1.215, 3.376, 2.723], [2.379, 7.737, 2.051], [12.905, 14.404, 5.004], [4.047, 12.072, 3.097], [13.053, 5.455, 2.762], [3.192, 12.959, 9.544], [1.583, 0.976, 3.231], [3.816, 9.705, 10.679], [14.301, 9.917, 3.492], [9.519, 11.443, 0.997], [9.785, 11.41, 7.284], [5.698, 6.691, 12.108], [2.304, 4.895, 11.167], [5.362, 8.76, 0.428]], "Se": [[13.674, 0.457, 2.766], [14.388, 4.757, 6.325], [5.335, 2.257, 1.304], [3.902, 7.244, 13.621], [11.203, 3.42, 11.378], [10.986, 5.684, 0.027], [10.968, 5.757, 3.893], [12.242, 9.163, 2.515], [3.71, 1.294, 11.927], [1.936, 12.393, 4.261], [0.689, 0.997, 14.212], [4.612, 8.318, 2.678], [4.293, 10.965, 8.672], [0.2, 13.481, 11.199], [1.591, 1.362, 5.607], [1.355, 12.999, 7.918], [4.73, 0.067, 8.515], [7.828, 1.62, 12.305], [8.636, 11.497, 9.419], [12.899, 12.276, 14.205], [11.0, 14.243, 11.181]], "Te": [[10.793, 6.869, 7.554], [8.582, 3.609, 8.689], [7.695, 7.453, 0.6], [9.037, 10.464, 13.058], [10.15, 0.791, 7.328], [3.527, 12.043, 13.528], [5.482, 13.837, 4.438], [12.016, 12.479, 8.15], [0.288, 4.389, 14.177], [3.416, 4.656, 3.217], [8.65, 7.474, 10.189], [0.458, 7.177, 9.159], [2.158, 8.803, 6.13], [10.954, 12.857, 4.114], [9.795, 14.039, 0.53], [10.083, 2.232, 3.274], [2.587, 3.448, 9.02], [7.511, 2.893, 4.709], [11.368, 8.959, 13.126], [7.341, 5.473, 2.553], [0.054, 7.772, 13.125], [5.965, 12.386, 12.186], [5.347, 3.394, 6.666], [6.286, 10.172, 5.82], [12.653, 9.76, 8.496], [13.654, 1.423, 8.742], [12.748, 3.998, 8.182], [4.461, 7.326, 9.765], [4.459, 7.227, 5.95], [1.316, 10.116, 1.318]]}}, "structure_relaxed_by_dft": {"cubic_cell_side_angstrom": 14.457, "positions_angstrom": {"As": [[0.812, 9.733, 9.489], [7.222, 5.648, 9.154], [12.158, 7.188, 5.347], [11.218, 9.378, 4.733], [0.939, 7.653, 3.911], [7.26, 9.61, 9.386], [11.539, 2.025, 5.451], [5.986, 0.004, 0.613], [9.636, 4.673, 12.704], [8.967, 8.477, 4.26], [6.168, 9.889, 11.655], [14.374, 4.4, 11.716], [8.858, 2.719, 14.039], [7.964, 10.765, 4.339], [9.123, 4.391, 6.252], [3.324, 4.843, 6.012], [13.351, 6.605, 11.077], [0.436, 10.181, 11.916], [12.295, 3.933, 0.854], [0.609, 13.319, 13.561], [13.651, 3.589, 4.166], [6.678, 3.795, 0.13], [7.255, 11.434, 2.038], [9.115, 13.132, 5.867], [3.417, 3.501, 12.961], [2.733, 13.65, 6.134], [14.297, 1.506, 11.383], [12.052, 1.566, 12.594], [8.507, 8.296, 6.714], [9.063, 13.834, 12.556], [4.577, 2.12, 9.954], [12.577, 11.11, 12.064], [7.243, 6.065, 6.681], [5.688, 4.221, 12.241], [3.7, 13.704, 1.19], [7.318, 13.878, 2.64], [1.156, 3.262, 2.712], [2.341, 7.871, 1.816], [12.915, 14.394, 5.027], [4.106, 12.086, 3.107], [12.994, 5.483, 2.704], [3.203, 12.923, 9.595], [1.581, 0.894, 3.276], [3.909, 9.644, 10.663], [14.225, 9.882, 3.475], [9.615, 11.513, 1.172], [9.964, 11.272, 7.384], [5.847, 6.745, 12.188], [2.308, 4.947, 11.191], [5.375, 8.99, 0.364]], "Se": [[13.68, 0.386, 2.754], [0.093, 4.704, 6.145], [5.363, 2.238, 1.39], [3.998, 7.337, 13.626], [11.189, 3.494, 11.327], [10.867, 5.706, 0.045], [10.894, 5.811, 3.804], [12.128, 9.21, 2.493], [3.626, 1.303, 12.03], [1.952, 12.315, 4.278], [0.615, 1.086, 14.209], [4.541, 8.502, 2.57], [4.356, 10.969, 8.656], [0.108, 13.545, 11.145], [1.551, 1.265, 5.641], [1.35, 13.086, 8.018], [4.758, 0.111, 8.632], [7.845, 1.513, 12.269], [8.809, 11.469, 9.522], [12.96, 12.224, 14.2], [11.015, 14.292, 11.278]], "Te": [[10.715, 6.97, 7.526], [8.693, 3.449, 8.675], [7.755, 7.703, 0.517], [9.058, 10.444, 13.303], [10.162, 0.649, 7.288], [3.5, 12.17, 13.465], [5.463, 13.83, 4.531], [12.19, 12.451, 8.07], [0.225, 4.681, 14.279], [3.192, 4.735, 3.35], [8.786, 7.533, 10.239], [0.538, 7.121, 9.08], [2.191, 8.778, 5.908], [11.027, 12.834, 4.073], [9.817, 14.103, 0.622], [10.129, 2.228, 3.263], [2.355, 3.354, 9.143], [7.665, 2.786, 4.682], [11.458, 9.0, 13.211], [6.937, 5.554, 2.045], [0.107, 7.866, 13.074], [5.906, 12.463, 12.061], [5.405, 3.533, 6.675], [5.893, 10.147, 5.722], [12.936, 9.722, 8.339], [13.173, 1.496, 8.876], [12.956, 4.145, 8.131], [4.693, 7.214, 9.789], [4.572, 7.315, 6.014], [1.173, 10.208, 1.275]]}}, "run_times": ["melt and quench on a learned NEP in LAMMPS, and an anneal on PET-MAD-S 1.6, 6 runs (99 to 101 atoms): 1,044 to 1,254 s each on 4 vCPUs (AMD EPYC).", "r²SCAN+rVV10 relaxation in VASP, 6 runs (99 to 101 atoms): 535 to 1,457 s each on 16 vCPUs (AMD EPYC, Intel Xeon).", "r²SCAN response to a field in VASP, 4 runs (99 to 101 atoms): 1,092 to 4,488 s each on 16 vCPUs (Intel Xeon).", "r²SCAN+rVV10 force constants in VASP, 3 runs (99 to 101 atoms): 426 to 686 s each on 16 vCPUs (AMD EPYC, Intel Xeon).", "r²SCAN+rVV10 elastic constants in VASP, 6 runs (99 to 101 atoms): 634 to 1,040 s each on 16 vCPUs (AMD EPYC, Intel Xeon).", "HSE06 levels in VASP, 4 runs (99 to 101 atoms): 149 to 290 s each on 16 vCPUs (AMD EPYC, Intel Xeon).", "r²SCAN optical spectrum in VASP, 4 runs (99 to 101 atoms): 434 to 657 s each on 16 vCPUs (AMD EPYC, Intel Xeon)."]}